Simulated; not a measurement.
{"formula": "MgTaF6", "space_group": "P-1", "property": "relaxed structure and formation energy", "method": {"name": "r²SCAN", "program": "dft", "known_error": "On oxides and halides in our tests, it missed measured formation enthalpies by 0.07 eV per atom and volumes by 1% on average. Its competing phases and elements may have used any of our builds. Put on one zero, their energies agreed within 0.13 meV per atom in nine of ten, but about one magnetic run in fifty ended in another state."}, "notes": ["The values with spin–orbit coupling rest on a further run, with no atom moved and the spins started along c. All the others leave it out.", "The hull is built from a list of measured and predicted phases of these elements, in the same method. Most of those were relaxed by a learned potential and then loosely by DFT, which in a few left the potential's cell as it was.", "In our tests the cohesive energies of 22 transition metals missed by 0.4 eV per atom on average, and a compound carries its elements' errors in proportion.", "A label such as F1 counts that element's sites, in the structure's order.", "The formation energy is relative to hcp Mg, bcc Ta and F₂ molecules.", "The magnetic orders were compared without spin–orbit coupling, which is strong on Ta, and can change which is lowest.", "r²SCAN can choose the wrong magnetic order, or give one to a crystal that really has none."], "caution": "Some of these results are doubtful; see the notes after them.", "structure": {"cell": {"a": 5.106, "b": 5.22, "c": 5.328, "alpha": 65.07, "beta": 66.1, "gamma": 64.24}, "sites": [["Mg", "1a", 0, 0, 0], ["Ta", "1h", 0.5, 0.5, 0.5], ["F", "2i", 0.1674, 0.3322, 0.7555], ["F", "2i", 0.257, 0.8575, 0.2579], ["F", "2i", 0.3267, 0.7474, 0.7621]], "relaxed_in": "r²SCAN", "before_relaxation": {"source": "a calculated one from the Alexandria database", "space_group": "P-1", "cell": {"a": 5.255, "b": 5.346, "c": 5.449, "alpha": 64.54, "beta": 65.28, "gamma": 63.81}, "sites": [["Mg", "1a", 0, 0, 0], ["Ta", "1h", 0.5, 0.5, 0.5], ["F", "2i", 0.1837, 0.3173, 0.7567], ["F", "2i", 0.2546, 0.8392, 0.2571], ["F", "2i", 0.3115, 0.7475, 0.7583]]}}, "values": {"formation_energy_eV_per_atom": -3.478, "energy_above_hull_meV_per_atom": 72, "cohesive_energy_eV_per_atom": 5.35, "band_gap_eV": 1.01, "gap_is_direct": false, "least_direct_gap_eV": 1.08, "density_g_per_cm3": 4.75, "volume_Å3_per_atom": 13.95, "magnetic_order": "ferromagnetic", "kind_of_order_is_decided_in_this_method": false, "net_moment_μB_per_formula_unit": 1.0, "formation_energy_with_spin_orbit_eV_per_atom": -3.477, "band_gap_with_spin_orbit_eV": 0.94, "dimensions_of_bonding": 3, "is_polar": false, "nearest_neighbours_Å": {"Mg–F": 1.98, "Ta–F": 1.98}, "neighbours": {"Mg": "6 F at 1.98 Å [MgF₆ octahedron]", "Ta": "6 F (4 at 1.98 and 2 at 1.99 Å) [TaF₆ octahedron, angles 83 to 97°]", "F1": "1 Mg at 1.98 Å and 1 Ta at 1.98 Å", "F2": "1 Mg at 1.98 Å and 1 Ta at 1.99 Å", "F3": "1 Mg at 1.98 Å and 1 Ta at 1.98 Å"}, "shortest_distances_of_other_pairs_Å": {"Mg–Ta": 3.78}, "lowest_mixture_of_other_formulas": [{"formula": "MgTa2F12", "space_group": "P-1", "share_of_atoms": 0.75, "formation_energy_eV_per_atom": -3.582, "structure_is_by_analogy": true}, {"formula": "MgF2", "space_group": "P4_2/mnm", "share_of_atoms": 0.225, "formation_energy_eV_per_atom": -3.835, "structure_is_from": "the Materials Project"}, {"formula": "Ta", "space_group": "P-42_1m", "share_of_atoms": 0.025, "formation_energy_eV_per_atom": -0.01, "lies_below_the_elements_reference": true, "structure_is_from": "the Materials Project"}], "energy_above_that_mixture_meV_per_atom": 72}, "notes_on_the_results": {"notes": ["DFT reaches this structure both by itself and after a learned potential has taken the relaxation's first steps. No distortion of lower symmetry was looked for, except any that an order of spins or orbitals brings, so the crystal may be unstable against one.", "Another state ties with parallel spins, which are shown by convention.", "The lowest orders that were compared lie within 1 meV per magnetic atom of each other, so in this method the crystal would order only below about 10 K, if at all, unless other pairs of spins couple more strongly.", "Through its 6 F, Mg shares corners with 6 Ta. Through its 6 F, Ta shares corners with 6 Mg.", "No other structure of this formula was found to lie lower.", "The magnetic order is undecided, since the lowest states are too close to rank with confidence.", "The gap depends on the order: in r²SCAN and on the same k-points, another state, with opposed spins and no net moment, has a gap that is 0.09 eV wider.", "The band gap is indirect, from the zone-boundary point k = (0, 0, 0.5) to Γ. Both edges of the gap belong to the majority spin. The least direct gap within one spin lies at the zone-boundary point k = (0, 0, 0.5). Here k is in the reciprocal axes of the conventional cell.", "Without a U, the gap in r²SCAN of a compound with moments on an open d shell can be several times too narrow."]}, "run_times": {"relaxation_and_ground_state": ["The learned potential PET-MAD, first guess at the structure, which DFT may not use (8 atoms): 19 s on 4 vCPUs (AMD EPYC).", "r²SCAN single point, 16 runs: from 6 s (8 atoms, 60 k-points, light settings) to 17 s (8 atoms, 100 k-points, spin-polarised) on 4 vCPUs (AMD EPYC), summing to 2.7 min.", "r²SCAN single point, 3 runs (spin-polarised): from 11 s (8 atoms, 384 k-points) to 14 s (16 atoms, 192 k-points) on 16 vCPUs (AMD EPYC), summing to 39 s.", "r²SCAN relaxation, 2 runs (8 atoms, spin-polarised): 12 s (80 k-points, 7 steps) and 26 s (210 k-points, 12 steps) on 16 vCPUs (AMD EPYC).", "r²SCAN single point with band energies, 2 runs (8 atoms, 384 k-points, spin-polarised): 17 s (bands at 21 k-points) and 20 s (bands at 260 k-points) on 16 vCPUs (AMD EPYC).", "r²SCAN single point with band energies (8 atoms, 60 k-points, bands at 16 k-points, spin-polarised): 32 s on 4 vCPUs (Intel Xeon).", "r²SCAN+SOC single point with band energies (8 atoms, 60 k-points, bands at 16 k-points): 9 s on 16 vCPUs (AMD EPYC).", "Together these used 47 vCPU-minutes."]}}